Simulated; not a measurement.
{"formula": "La6Ge2AsS3", "space_group": "C2/m", "property": "orbital make-up of the electronic states", "method": {"name": "r²SCAN+rVV10, with Löwdin's projections of the states", "program": "our DFT code", "known_error": "In our tests on 61 crystals, our DFT code and VASP agreed within 0.05 eV on a centre and 1 point on a share nine times in ten, but another choice of orbitals often changes a share by 10 to 60% of itself, and typically moves a centre by 0.1 eV, or by 0.3 for an early metal's d and 0.7 for a metal's p."}, "notes": ["Our DFT code projects the states on free atoms' orbitals, made orthogonal by Löwdin's method, and our own script averages over energy, so counts and shares are approximate.", "A shell's centre is the mean energy of the middle 80% of its filled states, over all its element's atoms, and its marks are the means around their 10% and 90% points. Its count includes its share of the bonds, so a formally empty shell has one too.", "Energies are from the Fermi level, and states are counted down to −12 eV, or −17 for La 5d, Ge 4s, Ge 4p, As 4s, As 4p and S 3p. A shell may have gaps between its marks, so its centre is a mean and needn't be a level. Weight in a distant band can pull a mark far out, and the centre too.", "Densities of states are of both spins, and are converged to about 5%, except beside narrow peaks and in dips. Those at the Fermi level are averaged over about 0.1 eV, so beside a steep edge they take in its tail.", "The rest of the states lies in shells that aren't named, such as most elements' outer s, or in no orbital, as between the atoms. Most metals' empty p shells aren't projected on, so their neighbours' counts and shares take in part of that weight.", "The d shell of La is wide enough to take in part of the neighbours' states, so its weight in the filled states and at the Fermi level can be too high.", "The f shell of La is empty in the free atom, so its count is mixed in from other states, and its weight in the filled states and at the Fermi level depends much on the projection."], "structure": {"cell": {"a": 18.657, "b": 4.311, "c": 8.546, "beta": 102.49}, "sites": [["La", "4i", 0.1669, 0, 0.583], ["La", "4i", 0.1671, 0, 0.0844], ["La", "4i", 0.499, 0, 0.7491], ["Ge", "4i", 0.3343, 0, 0.6687], ["As", "2a", 0, 0, 0], ["S", "2c", 0, 0, 0.5], ["S", "4i", 0.3343, 0, 0.1663]], "relaxed_in": "r²SCAN+rVV10", "starting_structure": "a calculated one from the Alexandria database"}, "values": {"filled_shells": {"La 5d": {"electrons_per_atom": 1.9, "centre_eV": null, "lower_mark_eV": null, "upper_mark_eV": -0.7}, "La 4f": {"electrons_per_atom": 0.2, "centre_eV": -1.95, "lower_mark_eV": -4.6, "upper_mark_eV": -0.5}, "Ge 4s": {"electrons_per_atom": 1.3, "centre_eV": -7.43, "lower_mark_eV": -7.6, "upper_mark_eV": -6.8}, "Ge 4p": {"electrons_per_atom": 3.0, "centre_eV": -1.13, "lower_mark_eV": -1.8, "upper_mark_eV": -0.7}, "As 4s": {"electrons_per_atom": 1.5, "centre_eV": -10.27, "lower_mark_eV": -10.3, "upper_mark_eV": -10.2}, "As 4p": {"electrons_per_atom": 3.8, "centre_eV": -2.31, "lower_mark_eV": -2.9, "upper_mark_eV": -1.8}, "S 3p": {"electrons_per_atom": 4.6, "centre_eV": -4.11, "lower_mark_eV": -4.5, "upper_mark_eV": -3.4}}, "states_at_the_fermi_level_per_eV_per_atom": 0.22, "mean_states_per_eV_per_atom_in_ranges_from_the_fermi_level": {"−1.5 to 0 eV": 0.66, "−0.3 to 0 eV": 0.2, "0 to 0.3 eV": 0.3, "0 to 1.5 eV": 0.55}, "shares_at_the_fermi_level_percent": {"La 5d": 69, "Ge 4p": 11, "La 4f": 10, "S 3p": 4, "As 4p": 2, "the rest": 4}, "states_at_the_fermi_level_per_eV_per_atom_of_its_element": {"La 5d": 0.3, "La 4f": 0.044, "Ge 4s": 0.0, "Ge 4p": 0.14, "As 4s": 0.0, "As 4p": 0.052, "S 3p": 0.037}}, "ground_state": {"method": "r²SCAN+rVV10", "program": "our DFT code", "energy_above_hull_meV_per_atom": 17, "magnetic_order": "none"}, "notes_on_the_results": {"notes": ["Part of La 5d lies far down, among the s bands, which pull its lower mark down to −8.0 eV, and can pull its centre too, which comes out at −2.62 eV, so neither is given as a value.", "Within 1.5 eV of the Fermi level the density of states, per eV and atom and averaged over about 0.1 eV, is highest (1.25) at −1.10 eV. It stays above half of that from −1.58 to −0.68 eV, which reaches beyond those 1.5 eV. Within 1.5 eV of the Fermi level it is lowest (0.13) at −0.40 eV."]}, "run_times": {"this_property": ["Our DFT code, r²SCAN+rVV10 single point with density of states (12 atoms, 405 k-points, 2,048-point k-mesh for the density of states): 2.2 min on 16 vCPUs (AMD EPYC)."]}}